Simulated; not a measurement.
{"formula": "Ag4SnSe4", "space_group": "Cmcm", "property": "Mössbauer parameters", "of": {"nucleus": "119Sn"}, "method": {"name": "r²SCAN+rVV10", "program": "dft", "known_error": "In our tests its isomer shifts missed 27 measured ones by 0.12 mm/s on average, and its splittings were typically a quarter off, and too large for tin(II)."}, "notes": ["The parameters are for atoms at rest. Velocities are for the γ ray of 23.87 keV. The splitting has the sign of eQVzz, for the excited level's tabulated quadrupole moment Q of −132 mb (Stone, IAEA, INDC(NDS)-0833, 2021).", "The isomer shift is against CaSnO₃ or SnO₂, from the density at the nucleus by a straight line that is fitted to the measured shifts of 27 sites. How well it ranks similar crystals hasn't been tested.", "Spin–orbit coupling is left out, which can move the gradients at and beside Sn. In our tests it moved some heavy elements' by next to nothing, and Bi's in Bi₂Se₃ by over half.", "The remaining notes are on the crystal's structure and ground state.", "The ground state's band edges weren't searched for again with spin–orbit coupling, so its gap with that may be too wide. The ground state's two gaps alone don't show whether spin–orbit coupling has inverted the bands.", "r²SCAN+rVV10 puts Cu's and Ag's filled d levels too high, so such a compound's gap is typically 0.6 to 1.1 eV too narrow, and can close."], "values": {"sites": {"Sn": {"isomer_shift_mm_per_s": 1.77, "quadrupole_splitting_mm_per_s": -0.18, "Vzz_1e21_V_per_m2": 1.96, "asymmetry": 0.73, "Vzz_axis": "along b"}}}, "structure": {"cell": {"a": 11.081, "b": 9.326, "c": 8.761}, "sites": [["Ag", "8e", 0.1769, 0, 0], ["Ag", "8g", 0.1439, 0.2148, 0.25], ["Sn", "4c", 0, 0.6442, 0.25], ["Se", "8f", 0, 0.1983, 0.5117], ["Se", "8g", 0.1938, 0.4935, 0.25]], "relaxed_in": "r²SCAN+rVV10", "starting_structure": "a calculated one from the Alexandria database"}, "ground_state": {"method": "r²SCAN+rVV10", "program": "dft", "energy_above_hull_meV_per_atom": 57, "magnetic_order": "none"}, "notes_on_the_results": {"notes": ["By Löwdin's projections, Sn's valence shell holds 1.30 s and 2.01 p electrons, of which the p orbital along the axis of Vzz holds 0.66 electrons, and the two across it 0.68 each on average. These counts move charge from anions to cations, so they compare only between sites with like neighbours, and to about 0.03 electron. In our tests an imbalance of under 0.2 electron followed the gradient poorly. In a few test crystals an s electron was worth about +3.6 mm/s of shift, and a p electron −0.4."]}, "run_times": {"this_property": ["r²SCAN+rVV10 single point with electric field gradients, 2 runs (18 atoms): 24 s (192 k-points) and 31 s (432 k-points) on 16 vCPUs (AMD EPYC).", "r²SCAN+rVV10 single point (18 atoms, 192 k-points): 35 s on 16 vCPUs (AMD EPYC).", "Together these used 24 vCPU-minutes."]}}